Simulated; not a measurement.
{"formula": "In2HfS3", "space_group": "P2_1/m", "property": "orbital make-up of the electronic states", "method": {"name": "r²SCAN+rVV10, with Löwdin's projections of the states", "program": "our DFT code", "known_error": "In our tests on 61 crystals, our DFT code and VASP agreed within 0.05 eV on a centre and 1 point on a share nine times in ten, but another choice of orbitals often changes a share by 10 to 60% of itself, and typically moves a centre by 0.1 eV, or by 0.3 for an early metal's d and 0.7 for a metal's p."}, "notes": ["Our DFT code projects the states on free atoms' orbitals, made orthogonal by Löwdin's method, and our own script averages over energy, so counts and shares are approximate.", "A shell's centre is the mean energy of the middle 80% of its filled states, over all its element's atoms, and its marks are the means around their 10% and 90% points. Its count includes its share of the bonds, so a formally empty shell has one too.", "Energies are from the Fermi level, and states are counted down to −17 eV. A shell may have gaps between its marks, so its centre is a mean and needn't be a level. Weight in a distant band can pull a mark far out, and the centre too.", "Densities of states are of both spins, and are converged to about 5%, except beside narrow peaks and in dips. Those at the Fermi level are averaged over about 0.1 eV, so beside a steep edge they take in its tail.", "The rest of the states lies in shells that aren't named, such as most elements' outer s, or in no orbital, as between the atoms. Most metals' empty p shells aren't projected on, so their neighbours' counts and shares take in part of that weight.", "These states are calculated without spin–orbit coupling, which would split Hf 5d and In 5p."], "caution": "The crystal's structure or ground state is in some doubt; see the notes after the results.", "values": {"filled_shells": {"In 5s": {"electrons_per_atom": 1.6, "centre_eV": -3.92, "lower_mark_eV": -7.1, "upper_mark_eV": -1.1}, "In 5p": {"electrons_per_atom": 1.2, "centre_eV": null, "lower_mark_eV": null, "upper_mark_eV": -1.7}, "Hf 5d": {"electrons_per_atom": 2.6, "centre_eV": null, "lower_mark_eV": null, "upper_mark_eV": -2.2}, "S 3p": {"electrons_per_atom": 4.6, "centre_eV": -3.81, "lower_mark_eV": -5.9, "upper_mark_eV": -2.0}}, "states_at_the_fermi_level_per_eV_per_atom": 0.019, "mean_states_per_eV_per_atom_in_ranges_from_the_fermi_level": {"−1.5 to 0 eV": 0.17, "−0.3 to 0 eV": 0.035, "0 to 0.3 eV": 0.045, "0 to 1.5 eV": 0.34}, "shares_at_the_fermi_level_percent": {"In 5p": 44, "In 5s": 23, "S 3p": 17, "Hf 5d": 9, "the rest": 7}, "states_at_the_fermi_level_per_eV_per_atom_of_its_element": {"In 5s": 0.013, "In 5p": 0.024, "Hf 5d": 0.01, "S 3p": 0.006}}, "structure": {"cell": {"a": 8.917, "b": 3.674, "c": 9.018, "beta": 100.08}, "sites": [["In", "2e", 0.0002, 0.25, 0.1793], ["In", "2e", 0.7543, 0.25, 0.5494], ["Hf", "2e", 0.4094, 0.25, 0.8263], ["S", "2e", 0.1527, 0.25, 0.6647], ["S", "2e", 0.499, 0.25, 0.3277], ["S", "2e", 0.6729, 0.25, 0.0044]], "relaxed_in": "r²SCAN+rVV10", "starting_structure": "a calculated one, made by putting other elements into a structure from the Materials Project or the Crystallography Open Database and relaxing it with the learned potential PET-OMat"}, "ground_state": {"method": "r²SCAN+rVV10", "program": "our DFT code", "energy_above_hull_meV_per_atom": 32, "magnetic_order": "none"}, "notes_on_the_results": {"notes": ["Part of In 5p lies far down, among the s bands, which pull its lower mark down to −13.6 eV, and can pull its centre too, which comes out at −5.15 eV, so neither is given as a value.", "Part of Hf 5d lies far down, among the s bands, which pull its lower mark down to −12.7 eV, and can pull its centre too, which comes out at −5.08 eV, so neither is given as a value.", "Within 1.5 eV of the Fermi level the density of states, per eV and atom and averaged over about 0.1 eV, is highest (0.60) at +1.05 eV. Within 1.5 eV of the Fermi level it is lowest (0.015) at −0.05 eV.", "The remaining notes are on the crystal's structure and ground state.", "The crystal's relaxation moved far from the starting structure.", "The ground state's bands, in r²SCAN+rVV10, touch or overlap only slightly, and that functional can close a real gap."]}, "run_times": {"this_property": ["Our DFT code, r²SCAN+rVV10 single point with density of states (12 atoms, 128 k-points, 1,152-point k-mesh for the density of states): 43 s on 16 vCPUs (AMD EPYC)."]}}